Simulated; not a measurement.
{"formula": "La3Au2Zn", "space_group": "Cmmm", "property": "plasma frequency and Fermi velocity", "method": {"name": "r²SCAN", "program": "The DFT code and BoltzTraP2 26.3.1", "known_error": "In our tests on 28 metals, its plasma frequencies missed the measured ones by 13% in the median and were mostly too high, most of all in the magnets Fe and FeSn, at 1.7 and 2.6 times the measured."}, "notes": ["BoltzTraP2 interpolated the bands from 1452 irreducible k-points. The sums over the Fermi surface are at 300 K, without spin–orbit coupling. The plasma frequency is Drude's, unscreened. All electrons are taken to have one mean free path λ, which isn't calculated. Correlations that make electrons heavier are left out."], "values": {"plasma_frequency_eV": 4.37, "rms_fermi_velocity_1e5_m_per_s": 5.28, "resistivity_times_mean_free_path_1e-16_ohm_m2": 14.6, "lowest_plasma_frequency_eV": 4.1, "highest_plasma_frequency_eV": 4.64, "resistivity_times_mean_free_path_along_best_axis_1e-16_ohm_m2": 12.5, "resistivity_times_mean_free_path_along_worst_axis_1e-16_ohm_m2": 16.9}, "structure": {"cell": {"a": 5.284, "b": 16.01, "c": 3.798}, "sites": [["La", "2a", 0, 0, 0], ["La", "4i", 0, 0.3298, 0], ["Au", "4j", 0, 0.157, 0.5], ["Zn", "2c", 0.5, 0, 0.5]], "relaxed_in": "r²SCAN", "starting_structure": "a calculated one from the Alexandria database"}, "ground_state": {"method": "r²SCAN", "program": "dft", "energy_above_hull_meV_per_atom": 39, "magnetic_order": "none"}, "notes_on_the_results": {"notes": ["The plasma frequency is 4.64 eV along c, 4.34 along a and 4.10 along b, with a root mean square of 4.37. On their own k-mesh, these sums have 0.70 states per eV and atom at the Fermi level.", "The resistivity times λ is 12.5 × 10⁻¹⁶ Ω m² along c, 14.9 along a and 16.9 along b, with a harmonic mean of 14.6."]}, "run_times": {"this_property": ["r²SCAN single point with band energies (6 atoms, 288 k-points, bands at 85 k-points): 21 s on 4 vCPUs (AMD EPYC).", "r²SCAN single point with band energies, 6 runs (6 atoms, 288 k-points): from 14 s (bands at 224 k-points) to 29 s (bands at 1,452 k-points) on 16 vCPUs, summing to 1.9 min.", "BoltzTraP2, band interpolation and Boltzmann transport, 4 runs (6 atoms, 7 bands): from 6 s (224 irreducible k-points) to 14 s (1,452 irreducible k-points) on 4 vCPUs, summing to 34 s.", "Together these used 34 vCPU-minutes."]}}